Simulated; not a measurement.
{"step": "SiH* → H* + Si*", "covered_by": "O*, 12 in the cell, or 10.7 a nm²", "face": "Mo(110)", "about": "Part of a network of reactions for the thermal atomic layer deposition of Mo on itself. The slab was cut from the crystal at rev-vdW-DF2's lattice (a = 3.149 Å), and is 6.7 Å thick, with its lowest 50% of atoms held. In rev-vdW-DF2's tests of this slab with Cl, CO and an adatom, a finer k-mesh than the energies' moved an energy of adsorption by up to 0.03 eV (1.5%), a wider cell (where the site was the same) by 0.02 eV (0.8%), and more held layers by 0.02 eV (0.9%), where the percentages are of those energies' mean size. ", "method": "Plane-wave PAW DFT in our DFT code. rev-vdW-DF2 made the structures and vibrations, from starts that learned potentials proposed, and r²SCAN+rVV10, optB88-vdW and RPBE are single points on those structures. optB88-vdW is close kin to rev-vdW-DF2, so their agreement shows little. RPBE has no dispersion, so it binds large fragments too weakly, to the slab and to each other. A star marks what is adsorbed. Energies are electronic, with no zero-point energy unless they say so. PET-MAD ran with D3 dispersion. The slab is Mo64, with its lowest 32 atoms held, in a cell of 1.12 nm² by 22.5 Å, with a dipole correction. Its k-mesh is 2×2 shifted for structures and 3×3 for energies, which are extrapolated from a Gaussian smearing of 0.2 eV. Each energy had a search for lower electronic states. rev-vdW-DF2's also tested for a magnet, and the other methods have spin only where it found one. In a bond or a structure the slab's atoms are marked (s) and the layer's (l), and z is from the slab's highest atom under the layer alone. Atoms count as bonded within 1.22 times the sum of their covalent radii plus 0.1 Å, and hollows of different stacking aren't told apart. Wavenumbers are with the slab held still, so by the reduced mass the stretch of a bond to one of its atoms is too low, by up to about half where that atom is much the lighter. The layer is held still too, so the stretch of a heavy atom's bond to one of its light atoms can be several times too low. The layer's copies are spectators, and whatever the equation names is added to them. Every structure has that same count, which stay whole on the slab but are arranged anew, and its energy is taken against the layer alone, as its own search arranged it, which needn't be the lowest way. What is added can squeeze the spectators into the rest of a small cell, which can cost more than on a wide face at this coverage. Only a metal atom that is added, bare or in a complex, may bond to spectators, and not if one of its ligands is their like. Any other bond to one counts as another species, and so as another step. Whether such a layer would form, or last at a process's temperature, isn't tested here. Each reactant and product is at its lowest found, in a cell of its own with the whole layer.", "the_layer_alone_in_rev-vdW-DF2": {"copies_by_their_bonds": {"O to 3 Mo": 11, "O to 4 Mo": 1}}, "search": "The learned potential PET-MAD began 18 scans and 40 guesses with the bonds half made, tried tops in 64 further arrangements of the spectators, and refined the lowest. Another search began from a low pose of SiH* that DFT had relaxed, and DFT also tried pulling that apart. DFT tried only the lowest few paths, and a lower one may exist. Moves between sites, of the spectators too, are taken to be faster than the step.", "known_errors": ["Against 15 barriers of small molecules on Ru, Rh, Ir and NiAl, derived from measurements (three are those of functionals that match molecular beams, one of them RPBE), the mean absolute error was 0.41 eV (46% of the mean size) in rev-vdW-DF2, 0.50 (55%) in r²SCAN+rVV10, 0.35 (39%) in optB88-vdW and 0.16 (18%) in RPBE. On average rev-vdW-DF2 put the 7 from the gas 0.56 eV (77%) too low, the 5 splittings on the surface 0.29 eV (31%) too low and the 3 recombinations 0.28 eV (22%) too high. In rev-vdW-DF2, 29 differences between them of over 0.2 eV (0.87 on average) were 58% off, and 86% had the right sign. So rev-vdW-DF2 missed our pass mark (0.2 eV and 25%, with differences under 50% off and 85% right in sign). RPBE met it. Trends between faces are barely tested. No measured case had a halogen, a precursor or a large ligand, or was on Mo or a silicide.", "That check is of clean faces. Among spectators only two values were checked, water's binding among O on Ru and CO's barrier to burning among O on Rh (with 0.44 of a layer, against the measured 0.5), and the mean absolute error was 0.18 eV (20% of the mean size) in rev-vdW-DF2, 0.33 (37%) in r²SCAN+rVV10, 0.18 (21%) in optB88-vdW and 0.27 (30%) in RPBE. These are too few for a pass.", "A lower arrangement may exist. A fragment that is no step's reactant has seldom had such a start.", "Of 161 random states and tops on covered faces, a search twice as long from another seed found one lower by over 0.1 eV for 29 (18%), by 1.12 eV at most, and only a higher one for 25. It found one for 1 of the 2 that had none.", "In 14 random cases with no spin in the narrower cells, VASP's r²SCAN+rVV10 gave the saddles' heights over their two ends within 0.008 eV of this program's on average (1.0% of their mean size), and 0.04 eV at worst."], "outcome": "The top is a saddle that was converged on DFT's forces, with a negative curvature along its mode. DFT relaxations from its two sides gave the structures before and after it. Those could stop at 0.05 eV/Å, so either may be a shelf and no true minimum. The saddle's mode hardly changes the reacting Si–H distance, so it's mainly another motion, such as a turn, a slide or an approach to the slab.", "top_above_the_reactants_eV": {"covered": {"rev-vdW-DF2": 0.54, "r²SCAN+rVV10": 0.6, "optB88-vdW": 0.58, "RPBE": 0.64, "range": "0.10 eV, 17% of their mean size (0.06 eV without RPBE)"}, "clean": {"rev-vdW-DF2": 0.33, "r²SCAN+rVV10": 0.41, "optB88-vdW": 0.35, "RPBE": 0.41}}, "top_above_the_products_eV": {"covered": {"rev-vdW-DF2": 0.44, "r²SCAN+rVV10": 0.48, "optB88-vdW": 0.44, "RPBE": 0.4, "range": "0.08 eV, 18% of their mean size (0.04 eV without RPBE)"}, "clean": {"rev-vdW-DF2": 0.7, "r²SCAN+rVV10": 0.79, "optB88-vdW": 0.69, "RPBE": 0.68}}, "reaction_energy_eV": {"covered": {"rev-vdW-DF2": 0.1, "r²SCAN+rVV10": 0.12, "optB88-vdW": 0.14, "RPBE": 0.24, "range": "0.14 eV, 93% of their mean size (0.04 eV without RPBE)", "signs": "agree"}, "clean": {"rev-vdW-DF2": -0.37, "r²SCAN+rVV10": -0.38, "optB88-vdW": -0.34, "RPBE": -0.27}}, "rise_of_the_top_from_the_clean_face_eV": {"r²SCAN+rVV10": 0.75, "optB88-vdW": 0.74, "RPBE": 0.79, "signs": "agree"}, "rates": {"about": "By transition-state theory, at kT/h over the highest in free energy of the top and the two sides, with no tunnelling, diffusion or count of equivalent paths. Where two fragments meet, a constant is per site, and is to be multiplied by both coverages. The adsorbate's atoms vibrate harmonically on a rigid slab, with imaginary modes and those under 50 cm⁻¹ raised to that, which understates the entropy of what is loosely bound. They leave out the layer's own vibrations and the entropy of its arrangements.", "°C": [200, 300, 400], "forward": {"rev-vdW-DF2_zero_point_change_to_the_top_eV": -0.06, "rev-vdW-DF2_prefactor_over_the_top_at_300_°C_per_s": "8.9e+12", "log10_rate_constant_per_s": {"rev-vdW-DF2": [7.8, 8.7, 9.4], "r²SCAN+rVV10": [7.1, 8.2, 8.9], "optB88-vdW": [7.4, 8.4, 9.1], "RPBE": [6.7, 7.8, 8.6], "range": [1.1, 0.9, 0.8], "range_without_RPBE": [0.7, 0.5, 0.5]}}, "backward": {"rev-vdW-DF2_zero_point_change_to_the_top_eV": -0.05, "rev-vdW-DF2_prefactor_over_the_top_at_300_°C_per_s": "1.2e+13", "log10_rate_constant_per_s": {"rev-vdW-DF2": [8.9, 9.6, 10.2], "r²SCAN+rVV10": [8.4, 9.3, 9.9], "optB88-vdW": [8.9, 9.7, 10.2], "RPBE": [9.3, 10.0, 10.5], "range": [0.9, 0.7, 0.6], "range_without_RPBE": [0.5, 0.4, 0.3]}}}, "in_rev-vdW-DF2": {"apart": {"SiH*": "Si to 4 Mo", "H*": "H to 2 Mo", "Si*": "Si to 4 Mo"}, "along_the_path": {"before": {"eV_against_the_top_on_the_structures_mesh": -0.05, "parting_Si1–H2_Å": 1.65, "bonded": "Si to 4 Mo; H to 1 Mo"}, "top": {"eV_against_the_top_on_the_structures_mesh": 0.0, "parting_Si1–H2_Å": 1.73, "bonded": "Si to 4 Mo; H to 1 Mo"}, "after": {"eV_against_the_top_on_the_structures_mesh": -0.1, "parting_Si1–H2_Å": 2.39, "bonded": "Si to 4 Mo; H to 3 Mo"}}, "at_the_top": {"bonds_to_the_slab_Å": {"Si1–Mo(s)": [2.51, 2.52, 2.78, 2.86], "H2–Mo(s)": [1.88]}, "own_bonds_Å": {"Si1–H2": 1.73}, "bader_charge_e": -0.26, "bader_charges_e": {"Si1": 0.23, "H2": -0.48}, "work_function_eV": {"the_layer_alone": 5.94, "with_it": 6.07}, "wavenumbers_cm-1": "213i 164 218 267 838 1348", "to_the_nearest_spectators_Å": ["H2–O(l) 3.30", "Si1–O(l) 3.32", "H2–O(l) 3.32"], "structure_Å": "Si1 0.00 0.00 1.73; H2 1.52 0.77 1.46; Mo(s) -1.01 -1.35 -0.13; Mo(s) -1.80 1.26 0.04; Mo(s) 1.66 -1.24 -0.24; Mo(s) 0.88 1.33 -0.22; O(l) 4.79 0.49 1.08; O(l) -2.40 -2.20 1.10; O(l) 3.91 3.04 1.07"}}, "run_times": ["a search for a fragment's layers with the learned potential PET-MAD (89 atoms): 1,288 s on 16 vCPUs (AMD EPYC).", "anneals by molecular dynamics, and relaxations with a learned potential, and not DFT (76 atoms): 125 s on one shared H100.", "relaxations with a learned potential, and not DFT (76 atoms): 2 s on one shared H100.", "rev-vdW-DF2 relaxation of a slab in our DFT code, 5 runs (76 atoms): 40 to 283 s each on 16 vCPUs (AMD EPYC, Intel Xeon).", "rev-vdW-DF2 single point on a slab in our DFT code, with a search for lower electronic states, 3 runs (76 to 78 atoms): 17 to 328 s each on 16 vCPUs (AMD EPYC).", "a search for a fragment's poses with the learned potential PET-MAD (66 atoms): 51 s on 16 vCPUs (AMD EPYC).", "a search for a step's saddles with the learned potential PET-MAD, 3 runs (66 to 78 atoms): 449 to 1,165 s each on 16 vCPUs (AMD EPYC).", "a search for a fragment's poses among spectators with the learned potential PET-MAD (78 atoms): 151 s on 16 vCPUs (AMD EPYC).", "rev-vdW-DF2 search for a saddle and its ends in our DFT code, with the learned potential PET-MAD choosing the steps, 3 runs (78 atoms): 424 to 1,074 s each on 16 vCPUs (AMD EPYC, Intel Xeon).", "r²SCAN+rVV10 single point on a slab in our DFT code, with a search for lower electronic states, 2 runs (76 to 78 atoms): 117 to 340 s each on 16 vCPUs (AMD EPYC, Intel Xeon).", "optB88-vdW single point on a slab in our DFT code, with a search for lower electronic states, 2 runs (76 to 78 atoms): 35 to 64 s each on 16 vCPUs (AMD EPYC).", "RPBE single point on a slab in our DFT code, with a search for lower electronic states, 2 runs (76 to 78 atoms): 31 to 76 s each on 16 vCPUs (AMD EPYC, Intel Xeon).", "rev-vdW-DF2 force constants of an adsorbate by finite differences in our DFT code (78 atoms): 490 s on 16 vCPUs (Intel Xeon)."]}